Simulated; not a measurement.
{"material": "amorphous Ge₃₆Te₃₉Se₂₅", "family": "selector and phase-change alloys", "design": {"base": "Se", "second": "Te", "second_percent": 39, "third": "Ge", "third_percent": 36, "fourth": null, "fourth_percent": 0}, "nominal_atomic_percent": {"Ge": 36.0, "Se": 25.0, "Te": 39.0}, "method": "A learned potential (a NEP) cooled 6 melts of about 100 atoms (starting temperature 1200 K) at 0.7 K/ps, under 0.3 GPa, and another, PET-MAD, annealed them. r²SCAN+rVV10 then relaxed each glass's atoms and volume at 0 K. The melts were cooled under a load, which was chosen to bring six trial glasses near their measured densities. So fast a quench leaves more disorder than a real glass has, and the composition may really crystallise or unmix. The cells were relaxed in r²SCAN+rVV10 at one k-point, without spin, first by VASP and then more tightly by our DFT code, which moved a cell's atoms by up to 0.90 Å. The density, the neighbours, the spectrum and HSE06's levels are our DFT code's, of the cells as it left them. The moduli, the formation energy and any dielectric constant are VASP's, of the cells as VASP had left them. A cell counts as relaxed if no force is over 0.15 eV/Å. A learned potential proposes how the ions follow a strain or a field, and directions in which it slides are pinned. That can leave one cell's modulus a fifth too high. The moduli are Voigt's averages, an upper bound. Neighbours are counted within 0.4 Å of the sum of their covalent radii but not across four-membered rings, and their means are over the atoms. The mean bond length averages each kind of bond's median. The formation energy is from the elements' crystals and molecules, whose runs had their own cutoff and k-meshes, with no correction. The electrons' responses are plain r²SCAN's. The spectrum is our DFT code's, of independent electrons on a 2×2×2 mesh, with the empty bands raised by HSE06's shift. Tauc's line is fitted where α is 100,000 to 400,000 per cm. The index is at 1550 nm, from that spectrum alone. The index leaves out the defects' absorption, below the Tauc gap or under 0.25 eV in r²SCAN. From that cut up to the foot of the range of Tauc's fit, or to 0.2 eV above the cut if that is higher, ε₂ is capped by a curve of Tauc's form, (1 − cut/E)², which is scaled to meet the spectrum there, so that ε₂ falls to zero with no step. That shape is a choice. The index's standard error holds the cut and the cap still. A nearly gapless cell's index can be a fifth from the others'. The gap between a cell's HSE06 levels is left out where its gap at Γ in r²SCAN+rVV10 is under 0.25 eV, as such a cell may have a lower state with spin. In plain r²SCAN the mean gap of the cells whose HSE06 gaps are given is 0.59 eV at Γ, but 0.40 eV on the spectrum's mesh, so a gap at Γ can overstate a cell's band gap.", "check_against_measurements": {"summary": "Against measurements on chalcogenide films and glasses, this method's mean error, and its root-mean-square error in a change, were: density 3% low and 4% (32 cases, and 1 with no value); Young's modulus 14% low and 20% (32 cases); index 7% high and 11% (18 cases); dielectric constant κ 4% high and 24% (8 cases, and 2 with no value); Tauc gap 22% low and 29% (27 cases). Over amorphous materials of all sorts, they were 1% high and 2% for 50 bond lengths, and 1% high and 13% for 53 coordination numbers. Between like materials the Tauc gap did no better than predicting no change. There were too few cases to judge dielectric constant κ. No formation energy or thermal conductivity was compared. The check didn't have the cap on the spectrum, or our DFT code's relaxation, spectra and levels, so the errors with those are untested.", "properties": {"density": {"bar": "met", "least_change_taken_as_resolved": "10%"}, "Young's modulus": {"bar": "missed, with an error in a change of 20%, against a bar of 13% and 44% for predicting no change", "least_change_taken_as_resolved": "22%"}, "refractive index": {"bar": "missed, with an error in a change of 11%, against a bar of 3.5% and 22% for predicting no change", "least_change_taken_as_resolved": "13%"}, "mean bond length": {"bar": "missed, with an error in a change of 2.7% among films, against a bar of 2% and 22% for predicting no change", "least_change_taken_as_resolved": "4%"}, "mean coordination number": {"bar": "missed, with an error in a change of 13% (15% among films), against a bar of 10% and 69% for predicting no change", "least_change_taken_as_resolved": "17%"}}, "failed": {"Tauc gap, between like materials": "an error in a change of 29%, against a bar of 9% and 24% for predicting no change"}}, "density_g_per_cm3": {"mean": 5.078, "standard_error": 0.032, "cells": 6}, "youngs_modulus_gpa": null, "refractive_index": {"mean": 3.745, "standard_error": 0.05, "cells": 6}, "static_dielectric_constant": {"mean": 19.891, "standard_error": 0.413, "cells": 3}, "tauc_gap_ev": {"mean": 0.713, "standard_error": 0.018, "cells": 6}, "mean_coordination": {"mean": 2.74, "standard_error": 0.019, "cells": 6}, "mean_bond_length_angstrom": {"mean": 2.561, "standard_error": 0.007, "cells": 6}, "formation_energy_ev_per_atom": {"mean": -0.032, "standard_error": 0.002, "cells": 6}, "reuss_lower_bound_on_youngs_modulus_gpa": null, "neighbours": {"Ge": {"Ge": {"number": 0.287, "median_distance_angstrom": 2.538}, "Se": {"number": 1.486, "median_distance_angstrom": 2.415}, "Te": {"number": 1.861, "median_distance_angstrom": 2.644}}, "Se": {"Ge": {"number": 2.14, "median_distance_angstrom": 2.415}, "Te": {"number": 0.067, "median_distance_angstrom": 2.586}}, "Te": {"Ge": {"number": 1.718, "median_distance_angstrom": 2.644}, "Se": {"number": 0.043, "median_distance_angstrom": 2.586}, "Te": {"number": 0.496, "median_distance_angstrom": 2.803}}}, "spectrum": {"note": "Near and below the gap it includes the defect states that so fast a quench leaves. There one cell's transition can dominate, and so coarse a mesh can exaggerate it.", "photon_energy_ev": [0.2, 0.7, 1.2, 1.7, 2.2, 2.7, 3.2, 3.7], "epsilon_2": [0.0, 1.084, 4.196, 7.888, 10.046, 10.799, 10.882, 11.21]}, "each_cells_hse06_gap_between_levels_at_gamma_ev": [null, 0.742, 0.879, 0.978, 0.87, 0.995], "hse06_shift_of_the_spectrum_ev": 0.347, "each_cells_refractive_index": [3.909, 3.814, 3.705, 3.637, 3.583, 3.811], "notes_on_the_results": {"why_null": "Values of youngs_modulus_gpa and reuss_lower_bound_on_youngs_modulus_gpa that aren't known to be sound are left out.", "remarks": ["Cell 1 gave no response to a field. As VASP had left it, its gap in r²SCAN is under 0.25 eV, which is too narrow for a finite field.", "HSE06's highest filled and lowest empty levels at Γ may be a defect's.", "HSE06's shift is how much further apart it puts the six levels on each side of the gap, on average, than r²SCAN does.", "Tauc's line is fitted to the cells' mean r²SCAN spectrum of independent electrons, raised by HSE06's shift, where α is 100,000 to 400,000 cm⁻¹.", "The cells that have a spectrum have a mean density of 5.078 g/cm³.", "These cells' mean spectrum absorbs at the index's wavelength (α is about 10,000 cm⁻¹, before any cap), so that figure is the real part.", "The index depends on the place and the shape of its cut. With a linear ramp from 0.2 eV below the cut to 0.2 eV above it, in place of the cap, it would be 3.785."]}, "run_times": ["melt and quench on a learned NEP in LAMMPS, and an anneal on PET-MAD-S 1.6, 6 runs (100 atoms): 962 to 1,102 s each on 4 vCPUs (AMD EPYC).", "r²SCAN+rVV10 relaxation in our DFT code, 6 runs (100 atoms): 79 to 213 s each on 8 vCPUs (AMD EPYC).", "r²SCAN optical spectrum and HSE06 levels in our DFT code, 6 runs (100 atoms): 112 to 202 s each on 16 vCPUs (AMD EPYC)."]}